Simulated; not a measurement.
{"formula": "BiTeCl", "space_group": "P3m1", "property": "refractive index and optical absorption", "method": {"name": "r²SCAN+rVV10 by independent particles, moved to HSE06's gap, without excitons, local fields, phonons or spin–orbit coupling", "program": "dft", "known_error": "In our test on PbTe, whose gap spin–orbit coupling nearly closes, this method falsely made it a solar cell of 28% efficiency."}, "notes": ["Local fields would lower the index and the absorption most for light polarised perpendicular to its layers. In our tests on four layered semiconductors, that index less the one within the layers was 0.2 to 0.6 too high, so a large birefringence may be half the real one, and a small one many times too small or of the wrong sign. If p, d or f levels of Bi and Te form a band edge, spin–orbit coupling mixes them, which can brighten a weak or forbidden transition, though not one that parity forbids, and can shrink the spread between polarisations.", "The onsets share the error of HSE06's gap. In our tests on 56 compounds of Tl, Pb or Bi, HSE06 without spin–orbit coupling missed the measured gap by 0.5 eV on average, and was usually too wide.", "The remaining notes are on the crystal's structure and ground state.", "Without spin–orbit coupling, the gap in r²SCAN+rVV10 of a compound of Pb, Bi or Po can be far wider than the real one, as it is in PbTe and Bi₂Te₃.", "With spin–orbit coupling a gap in r²SCAN+rVV10 is usually too narrow, so it needn't be nearer the real one than the gap without."], "caution": "Some of these results are doubtful; see the notes after them.", "values": {"refractive_index_at_long_wavelengths": 3.0, "electronic_permittivity": 9.02, "refractive_index_at_589_nm": 3.54, "refractive_index_at_589_nm_by_polarisation": {"across c": 3.73, "along c": 3.15}, "birefringence_at_long_wavelengths": 0.337, "birefringence_at_589_nm": 0.58, "abbe_number": null, "onset_of_direct_absorption_at_1_per_μm_eV": 2.16, "onset_above_band_gap_eV": 0.28, "onset_of_direct_absorption_at_10_per_μm_eV": 2.56, "direct_absorption_at_589_nm_per_μm": 0.84, "efficiency_of_an_ideal_solar_cell_0.5_μm_thick_by_direct_absorption_percent": 18.6}, "structure": {"cell": {"a": 4.253, "c": 6.316}, "sites": [["Bi", "1a", 0, 0, 0], ["Te", "1b", "1/3", "2/3", 0.2765], ["Cl", "1c", "2/3", "1/3", 0.7341]], "relaxed_in": "r²SCAN+rVV10", "starting_structure": "a calculated one from the Alexandria database"}, "ground_state": {"method": "r²SCAN+rVV10", "program": "dft", "energy_above_hull_meV_per_atom": 0, "magnetic_order": "none"}, "notes_on_the_results": {"notes": ["Spin–orbit coupling takes much of HSE06's gap, so this spectrum, which lacks it, may be far from the real one.", "Every transition is moved up by 0.32 eV, which makes the least direct gap 1.89 eV, as in HSE06. That is also its band gap, to within 0.02 eV.", "The transition across r²SCAN+rVV10's least direct gap, at A, is weak: its Kane energy 2|p|²/m is 0.74 eV, as a mean over polarisations (0.00 across c and 2.2 along c). The first transition at that point whose mean Kane energy is 1 eV or more lies 0.45 eV higher.", "Some polarisation reaches 1 per μm at 1.97 eV, and at 2.25 eV all of them do, a spread of 0.27 eV. By axis, it is first reached at 2.25 eV across c and 1.97 eV along c.", "Up to 9 eV, the mean ε₂, smoothed by 0.1 eV, has a peak of 18 at 3.8 eV.", "Light of 589 nm lies above the direct gap, so the index there is the real part of a complex one, which we haven't tested and which can change fast with the wavelength. The mean index rises by 0.6879 from 656 to 486 nm, for an Abbe number of 3.7, which doesn't count, since the crystal absorbs at or near those wavelengths.", "Sunlight (AM1.5G) offers 17.6 mA/cm² above the band gap of 1.87 eV, of which a film 500 nm thick on a mirror, with no reflection at its front, absorbs 12.9. With only the radiative loss of a perfect absorber with that gap, a film's efficiency would be 18.6%.", "Spin–orbit coupling, which is left out, narrows the least direct gap by 1.06 eV, and may move the onsets by as much. The absorption at 589 nm could then be much stronger. A solar cell's efficiency could be far from this one."]}, "run_times": {"this_property": ["HSE06 single point with band energies (3 atoms, 108 k-points, bands at 2 k-points): 10 s on 16 vCPUs (Intel Xeon).", "r²SCAN+rVV10 single point with independent-particle optics (3 atoms, 240 k-points, 37 bands, k·p interpolation between the k-points): 23 s on 4 vCPUs (Intel Xeon).", "r²SCAN+rVV10 single point with independent-particle optics (3 atoms, 240 k-points, 1 k-point for the optics, 7 empty bands): 15 s on 4 vCPUs (Intel Xeon).", "Together these used 5.2 vCPU-minutes."]}}